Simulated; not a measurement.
{"formula": "NbPd12Ga3", "space_group": "P4/mmm", "property": "orbital make-up of the electronic states", "method": {"name": "r²SCAN, with Löwdin's projections of the states", "program": "our DFT code", "known_error": "In our tests on 61 crystals, our DFT code and VASP agreed within 0.05 eV on a centre and 1 point on a share nine times in ten, but another choice of orbitals often changes a share by 10 to 60% of itself, and typically moves a centre by 0.1 eV, or by 0.3 for an early metal's d and 0.7 for a metal's p."}, "notes": ["Our DFT code projects the states on free atoms' orbitals, made orthogonal by Löwdin's method, and our own script averages over energy, so counts and shares are approximate.", "A shell's centre is the mean energy of the middle 80% of its filled states, over all its element's atoms, and its marks are the means around their 10% and 90% points. Its count includes its share of the bonds, so a formally empty shell has one too.", "Energies are from the Fermi level, and states are counted down to −12 eV, or −17 for Nb 4d, Ga 4s and Ga 4p. A shell may have gaps between its marks, so its centre is a mean and needn't be a level. Weight in a distant band can pull a mark far out, and the centre too.", "Densities of states are of both spins, and are converged to about 5%, except beside narrow peaks and in dips. Those at the Fermi level are averaged over about 0.1 eV, so beside a steep edge they take in its tail.", "The rest of the states lies in shells that aren't named, such as most elements' outer s, or in no orbital, as between the atoms. Most metals' empty p shells aren't projected on, so their neighbours' counts and shares take in part of that weight."], "structure": {"cell": {"a": 3.909, "c": 15.53}, "sites": [["Nb", "1a", 0, 0, 0], ["Pd", "1c", 0.5, 0.5, 0], ["Pd", "1d", 0.5, 0.5, 0.5], ["Pd", "2h", 0.5, 0.5, 0.2496], ["Pd", "4i", 0, 0.5, 0.1242], ["Pd", "4i", 0, 0.5, 0.3756], ["Ga", "1b", 0, 0, 0.5], ["Ga", "2g", 0, 0, 0.2585]], "relaxed_in": "r²SCAN", "starting_structure": "a calculated one from the Alexandria database"}, "values": {"filled_shells": {"Nb 4d": {"electrons_per_atom": 3.9, "centre_eV": -3.32, "lower_mark_eV": -5.4, "upper_mark_eV": -0.7}, "Pd 4d": {"electrons_per_atom": 9.3, "centre_eV": -2.87, "lower_mark_eV": -4.9, "upper_mark_eV": -0.9}, "Ga 4s": {"electrons_per_atom": 1.2, "centre_eV": -6.35, "lower_mark_eV": -8.3, "upper_mark_eV": -0.7}, "Ga 4p": {"electrons_per_atom": 1.9, "centre_eV": -3.79, "lower_mark_eV": -5.8, "upper_mark_eV": -1.2}}, "states_at_the_fermi_level_per_eV_per_atom": 0.54, "mean_states_per_eV_per_atom_in_ranges_from_the_fermi_level": {"−1.5 to 0 eV": 1.1, "−0.3 to 0 eV": 0.75, "0 to 0.3 eV": 0.32, "0 to 1.5 eV": 0.42}, "shares_at_the_fermi_level_percent": {"Pd 4d": 73, "Ga 4p": 6, "Nb 4d": 6, "Ga 4s": 5, "the rest": 10}, "states_at_the_fermi_level_per_eV_per_atom_of_its_element": {"Nb 4d": 0.51, "Pd 4d": 0.53, "Ga 4s": 0.14, "Ga 4p": 0.18}}, "ground_state": {"method": "r²SCAN", "program": "our DFT code", "energy_above_hull_meV_per_atom": 28, "magnetic_order": "none"}, "notes_on_the_results": {"notes": ["Within 1.5 eV of the Fermi level the density of states, per eV and atom and averaged over about 0.1 eV, is highest (1.80) at the lower end of that range. Within 1.5 eV of the Fermi level it is lowest (0.13) at +0.40 eV."]}, "run_times": {"this_property": ["Our DFT code, r²SCAN single point with density of states (16 atoms, 243 k-points, 1,445-point k-mesh for the density of states): 46 s on 16 vCPUs (Intel Xeon)."]}}